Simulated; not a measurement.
{"formula": "CdZn4Se5", "space_group": "R3m", "property": "a calculation that gave no result", "of": {"calculation": "a search for hops corrected by DFT", "settings": {"ion": "Se", "by": "vacancy", "directions": 1}}, "method": {"name": "a search for hops corrected by DFT, for the crystal as relaxed in r²SCAN", "program": "UPET 0.3.1, and the DFT code"}, "notes": ["The remaining notes are on the crystal's structure and ground state.", "The gap in r²SCAN is typically 20 to 30% too narrow, by our tests."], "caution": "The crystal's structure or ground state is in some doubt; see the notes after the results.", "structure": {"cell": {"a": 4.061, "c": 50.14}, "sites": [["Cd", "3a", 0, 0, 0], ["Zn", "3a", 0, 0, 0.1979], ["Zn", "3a", 0, 0, 0.4018], ["Zn", "3a", 0, 0, 0.5958], ["Zn", "3a", 0, 0, 0.7998], ["Se", "3a", 0, 0, 0.0526], ["Se", "3a", 0, 0, 0.2468], ["Se", "3a", 0, 0, 0.4507], ["Se", "3a", 0, 0, 0.6445], ["Se", "3a", 0, 0, 0.8487]], "relaxed_in": "r²SCAN", "starting_structure": "a calculated one from the Alexandria database"}, "ground_state": {"method": "r²SCAN", "program": "dft", "energy_above_hull_meV_per_atom": 17, "magnetic_order": "none"}, "notes_on_the_results": {"notes": ["No barrier is given for Se by vacancies, since DFT didn't settle the saddle in 10 steps from the learned potential's structure. The search ran in the learned potential PET-MAD, in a supercell of 70 atoms that repeats every 10.7 Å, with the crystal's lattice held. The vacancy is made by removing Se²⁻, against a uniform background charge. As the potential relaxes it in this supercell, without DFT, the vacancy is lowest at Se4. It is 1.80 eV higher at Se1, 1.94 eV higher at Se2, 2.07 eV higher at Se5 and 2.14 eV higher at Se3. Energies are counted from the vacancy's lowest form, and the potential's values, in the same supercell, are in brackets. Those values and all of the potential's other figures below come from structures that the potential relaxed and DFT didn't. The vacancy's hop calculated in r²SCAN is one from Se4 to Se4, of 4.06 Å along a, with its saddle at 1.89 eV (2.85). DFT's steps broke off before they had settled the saddle at 1.89 eV, so that energy is only the last step's, and is no result. The potential's own energies, on structures that it relaxed and DFT didn't, give 2.85 eV in this supercell. Taken as they stand, DFT's give a path in the ab plane at 1.89 eV. That figure comes from a run that broke down, so it is no result. In the supercell the potential has 2.85 eV for the saddle that limits its own easiest path, and on the same structures, with no atom moved, a second potential, PET-OMat, has 2.83 eV.", "The remaining notes are on the crystal's structure and ground state.", "Another structure of this formula, one from the Materials Project in space group I-4m2, lies 8 meV per atom below the crystal."]}, "run_times": {"this_calculation": ["The learned potential PET-MAD, relaxations and nudged elastic bands for a vacancy's hops, then single points of the smaller cell in PET-OMat (69 atoms, at least 9 paths, minima and saddles relaxed again with 279 atoms): 19 min on 16 vCPUs (Intel Xeon).", "The learned potential PET-MAD, finite-difference Hessian to precondition DFT's steps, 2 runs (69 atoms): 63 to 68 s each on 4 vCPUs (AMD EPYC).", "r²SCAN single point, 20 runs (69 atoms, 1 k-point, charged cell): 35 to 67 s each on 4 vCPUs (AMD EPYC), summing to 17 min.", "Together these used 6.4 vCPU-hours."]}}